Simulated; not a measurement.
{"formula": "Y2PdAl", "space_group": "P4/mmm", "property": "electric field gradients and quadrupole couplings", "method": {"name": "r²SCAN", "program": "our DFT code", "known_error": "In our tests on 74 crystals, 83 quadrupole couplings of various elements lay typically 10% from the measured ones, and within 25% four times in five, though small ones can be far off."}, "notes": ["The gradients are for atoms at rest. Vzz is the tensor's principal value of largest size. A coupling is the size of eQVzz/h, for the isotope's tabulated quadrupole moment Q (Stone, IAEA, INDC(NDS)-0833, 2021).", "The gradient at Pd is what is left of large parts that cancel. In our repeats of gradients over 0.3 × 10²¹ V/m² that passed our other checks, our DFT code's and VASP's sizes differed by over a quarter at 3 of 36 sites of Pd and 12 of 55 of Pt."], "caution": "Some of these results are doubtful; see the notes after them.", "structure": {"cell": {"a": 3.55, "c": 7.144}, "sites": [["Y", "2g", 0, 0, 0.2379], ["Pd", "1c", 0.5, 0.5, 0], ["Al", "1d", 0.5, 0.5, 0.5]], "relaxed_in": "r²SCAN", "starting_structure": "a calculated one, made by putting other elements into a structure from the Materials Project or the Crystallography Open Database and relaxing it with the learned potential PET-OMat"}, "values": {"sites": {"Y": {"Vzz_1e21_V_per_m2": 0.54, "asymmetry": 0.0}, "Pd": {"Vzz_1e21_V_per_m2": -2.36, "asymmetry": 0.0, "isotope": "105Pd", "quadrupole_coupling_size_MHz": 37.7, "highest_NQR_line_MHz": 11.3}, "Al": {"Vzz_1e21_V_per_m2": -0.57, "asymmetry": 0.0, "Vzz_axis": "along c", "isotope": "27Al", "quadrupole_coupling_size_MHz": 2.04, "highest_NQR_line_MHz": 0.611}}}, "ground_state": {"method": "r²SCAN", "program": "our DFT code", "energy_above_hull_meV_per_atom": 45, "magnetic_order": "none"}, "notes_on_the_results": {"notes": ["By Löwdin's projections, Al's p orbital along the axis of Vzz holds 0.88 electrons, and the two across it 0.77 each on average. These counts move charge from anions to cations, so they compare only between sites with like neighbours, and to about 0.03 electron. In our tests an imbalance of under 0.2 electron followed the gradient poorly.", "At Y and Pd, a coarser mesh of k-points may change the gradient by up to a quarter, or by 0.04 × 10²¹ V/m² where it is small."]}, "run_times": {"this_property": ["Our DFT code, r²SCAN single point with electric field gradients (4 atoms, 10,648 k-points): 16 s on 16 vCPUs (Intel Xeon).", "Our DFT code, r²SCAN single point with electric field gradients (4 atoms, 4,096 k-points): 14 s on 4 vCPUs (AMD EPYC).", "Our DFT code, r²SCAN single point (4 atoms, 2,366 k-points): 15 s on 4 vCPUs (AMD EPYC).", "Together these used 6.2 vCPU-minutes."]}}